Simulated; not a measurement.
{"formula": "Ni12Sn3Te", "space_group": "P4/mmm", "property": "electric field gradients and quadrupole couplings", "method": {"name": "r²SCAN", "program": "our DFT code", "known_error": "In our tests on 74 crystals, 83 quadrupole couplings of various elements lay typically 10% from the measured ones, and within 25% four times in five, though small ones can be far off."}, "notes": ["The gradients are for atoms at rest. Vzz is the tensor's principal value of largest size. A coupling is the size of eQVzz/h, for the isotope's tabulated quadrupole moment Q (Stone, IAEA, INDC(NDS)-0833, 2021). A site's number counts its element's sites in the structure's order.", "Spin–orbit coupling is left out, which can move the gradients at and beside Sn and Te. In our tests it moved some heavy elements' by next to nothing, and Bi's in Bi₂Se₃ by over half."], "caution": "Some of these results are doubtful; see the notes after them.", "structure": {"cell": {"a": 3.696, "c": 14.752}, "sites": [["Ni", "1a", 0, 0, 0], ["Ni", "1b", 0, 0, 0.5], ["Ni", "2g", 0, 0, 0.2515], ["Ni", "4i", 0, 0.5, 0.1249], ["Ni", "4i", 0, 0.5, 0.3752], ["Sn", "1c", 0.5, 0.5, 0], ["Sn", "2h", 0.5, 0.5, 0.2482], ["Te", "1d", 0.5, 0.5, 0.5]], "relaxed_in": "r²SCAN", "starting_structure": "a calculated one from the Alexandria database"}, "values": {"sites": {"Ni1": {"Vzz_1e21_V_per_m2": -4.24, "asymmetry": 0.0, "Vzz_axis": "along c", "isotope": "61Ni", "quadrupole_coupling_size_MHz": 16.6, "highest_NQR_line_MHz": 8.31}, "Ni2": {"Vzz_1e21_V_per_m2": -5.42, "asymmetry": 0.0, "Vzz_axis": "along c", "isotope": "61Ni", "quadrupole_coupling_size_MHz": 21.2, "highest_NQR_line_MHz": 10.6}, "Ni3": {"Vzz_1e21_V_per_m2": -4.45, "asymmetry": 0.0, "Vzz_axis": "along c", "isotope": "61Ni", "quadrupole_coupling_size_MHz": 17.4, "highest_NQR_line_MHz": 8.71}, "Ni4": {"Vzz_1e21_V_per_m2": -4.45, "asymmetry": 0.03, "Vzz_axis": "at right angles to c", "isotope": "61Ni", "quadrupole_coupling_size_MHz": 17.4, "highest_NQR_line_MHz": 8.72}, "Ni5": {"Vzz_1e21_V_per_m2": -5.34, "asymmetry": 0.0, "Vzz_axis": "at right angles to c", "isotope": "61Ni", "quadrupole_coupling_size_MHz": 20.9, "highest_NQR_line_MHz": 10.5}, "Sn1": {"Vzz_1e21_V_per_m2": -0.08, "asymmetry": 0.0}, "Sn2": {"Vzz_1e21_V_per_m2": -0.51, "asymmetry": 0.0}, "Te": {"Vzz_1e21_V_per_m2": 4.7, "asymmetry": 0.0}}}, "ground_state": {"method": "r²SCAN", "program": "our DFT code", "energy_above_hull_meV_per_atom": 61, "magnetic_order": "none"}, "notes_on_the_results": {"notes": ["By Löwdin's projections, Ni2's d orbitals hold 8.97 electrons, and dxy + dx²−y² − (dxz + dyz)/2 − dz² is −0.04, with z along the axis of Vzz; Ni4's d orbitals hold 8.93 electrons, and dxy + dx²−y² − (dxz + dyz)/2 − dz² is −0.03, with z along the axis of Vzz; Ni5's d orbitals hold 8.96 electrons, and dxy + dx²−y² − (dxz + dyz)/2 − dz² is −0.05, with z along the axis of Vzz. These counts move charge from anions to cations, so they compare only between sites with like neighbours, and to about 0.03 electron. A positive imbalance makes Vzz more positive, but uneven p orbitals, which aren't counted, often outweigh it.", "The gradient at Ni1, Ni2, Ni3, Ni4 and Ni5 is less sure than the known error says. In our repeats of gradients over 0.3 × 10²¹ V/m² that passed our other checks, our DFT code's and VASP's sizes differed by over a quarter at 17 of 48 sites of Ni and 12 of 44 of Ir, against 4% of all others.", "At Sn1, Sn2 and Te, a coarser mesh of k-points may change the gradient by up to a quarter, or by 0.04 × 10²¹ V/m² where it is small."]}, "run_times": {"this_property": ["Our DFT code, r²SCAN single point with electric field gradients (16 atoms, 864 k-points): 33 s on 16 vCPUs (Intel Xeon).", "Our DFT code, r²SCAN single point with electric field gradients (16 atoms, 484 k-points): 97 s on 4 vCPUs (Intel Xeon).", "Our DFT code, r²SCAN single point (16 atoms, 1,014 k-points): 57 s on 16 vCPUs (Intel Xeon).", "Together these used 30 vCPU-minutes."]}}